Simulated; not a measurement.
{"formula": "La5Mg2Sn", "space_group": "I4/mmm", "property": "electric field gradients and quadrupole couplings", "method": {"name": "r²SCAN", "program": "dft", "known_error": "In our tests on 74 crystals, none a known magnet or with a U, 83 quadrupole couplings lay typically 10% from the measured ones, but small ones can be far off, and in four salts with nearly degenerate d orbitals Fe's Mössbauer splittings were mostly 1.6 to 3 times too large."}, "notes": ["The gradients are for atoms at rest. Vzz is the tensor's principal value of largest size. A coupling is the size of eQVzz/h, for the isotope's tabulated quadrupole moment Q (Stone, IAEA, INDC(NDS)-0833, 2021). A site's number counts its element's sites in the structure's order.", "Spin–orbit coupling is left out, which can move the gradients at and beside Sn. In our tests it moved some heavy elements' by next to nothing, and Bi's in Bi₂Se₃ by over half.", "The gradients are those of the magnetic state, whose order, uneven filling of the orbitals or slight distortion can give a site a gradient or an asymmetry that the structure's symmetry forbids. Where it makes a site's atoms differ, the largest is given. An NQR line leaves out the hyperfine field of that order, which would split it.", "The remaining notes are on the crystal's structure and ground state.", "r²SCAN can give a metal moments that are too large, or that the real one lacks, and can choose the wrong order."], "caution": "Some of these results are doubtful; see the notes after them.", "structure": {"cell": {"a": 8.32, "c": 7.482}, "sites": [["La", "2a", 0, 0, 0], ["La", "8f", 0.25, 0.25, 0.25], ["Mg", "4c", 0, 0.5, 0], ["Sn", "2b", 0, 0, 0.5]], "relaxed_in": "r²SCAN", "starting_structure": "a calculated one from the Alexandria database"}, "values": {"sites": {"La1": {"Vzz_1e21_V_per_m2": -3.51, "asymmetry": 0.0, "Vzz_axis": "along c (towards a neighbouring Sn)", "isotope": "139La", "quadrupole_coupling_size_MHz": 17.5, "highest_NQR_line_MHz": 3.75}, "La2": {"Vzz_1e21_V_per_m2": 14.5, "asymmetry": 0.14, "Vzz_axis": "at 24° to its shortest bond (to La)", "isotope": "139La", "quadrupole_coupling_size_MHz": 72.4, "highest_NQR_line_MHz": 15.5}, "Mg": {"Vzz_1e21_V_per_m2": 0.8, "asymmetry": 0.24, "isotope": "25Mg", "quadrupole_coupling_size_MHz": 3.85, "highest_NQR_line_MHz": 1.14}, "Sn": {"Vzz_1e21_V_per_m2": -4.37, "asymmetry": 0.0}}}, "ground_state": {"method": "r²SCAN", "program": "dft", "energy_above_hull_meV_per_atom": 90, "magnetic_order": "antiferromagnetic"}, "notes_on_the_results": {"notes": ["At Mg and Sn, a coarser mesh of k-points may change the gradient by up to a quarter, or by 0.04 × 10²¹ V/m² where it is small.", "The remaining notes are on the crystal's structure and ground state.", "Another structure of this formula, one built by analogy with a form of La₅Zn₂Sn, in space group I4/mcm, lies 17 meV per atom below the crystal."]}, "run_times": {"this_property": ["r²SCAN single point with electric field gradients, 2 runs (16 atoms, spin-polarised): 36 s (180 k-points) and 45 s (360 k-points) on 16 vCPUs (AMD EPYC)."]}}